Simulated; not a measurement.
{"formula": "MgAl2O4", "space_group": "Fd-3m", "property": "relaxed structure and ground state", "method": {"name": "BEEF-vdW", "program": "VASP 6.6.1", "in_general": "The crystal is relaxed with density functional theory in VASP, a plane-wave PAW code, using BEEF-vdW, a nonlocal van der Waals functional that was trained on molecules, solids and surfaces, with spin. DFT starts from a learned potential's guess (PET-MAD or PET-OMat) where that lies near the starting structure, and from the starting structure too where the guess goes far. A few collinear magnetic orders are tried wherever a moment survives, and the relaxation keeps the starting symmetry unless such an order lowers it. All this is at 0 K, for perfectly ordered crystals, without zero-point energy, spin–orbit coupling or a Hubbard U. VASP gives the energies, forces and stresses, and our own optimiser moves the atoms and the cell, with the stress corrected for the finite cutoff."}, "values": {"volume_Å3_per_atom": 9.78, "density_g_per_cm3": 3.45, "formation_energy_eV_per_atom": -2.998, "band_gap_eV": 5.29, "least_direct_gap_eV": 5.3, "magnetic_order": "none"}, "structure": {"origin_choice": 2, "cell": {"a": 8.182}, "sites": [["Mg", "8a", 0.125, 0.125, 0.125], ["Al", "16d", 0.5, 0.5, 0.5], ["O", "32e", 0.2637, 0.2637, 0.2637]], "relaxed_in": "BEEF-vdW", "starting_structure": "a measured one from the Crystallography Open Database", "before_relaxation": {"space_group": "Fd-3m", "origin_choice": 2, "cell": {"a": 8.09}, "sites": [["Mg", "8a", 0.125, 0.125, 0.125], ["Al", "16d", 0.5, 0.5, 0.5], ["O", "32e", 0.2633, 0.2633, 0.2633]]}}, "measured": ["Measured at an unlisted temperature: a = 8.090 Å (Finger et al., Physics and Chemistry of Minerals, 1986; COD 9005807). The relaxed volume is 3.5% larger. In the measured cell, the relaxed fractional coordinates put every atom within 0.01 Å of its measured place."], "notes_on_the_results": {"notes": ["Relaxed MgAl₂O₄: space group Fd-3m, 14 atoms in the primitive cell, 9.78 Å³ per atom, 3.45 g/cm³", "Neighbours: Mg has 4 O at 1.97 Å [MgO₄ tetrahedron]. Al has 6 O at 1.94 Å [AlO₆ octahedron, angles 83 to 97°]. O has 3 Al at 1.94 Å and 1 Mg at 1.97 Å. The shortest Al–Al distance is 2.89 Å, Mg–Al 3.39 Å and Mg–Mg 3.54 Å.", "Formation energy: −2.998 eV per atom, from hcp Mg (space group P6_3/mmc), fcc Al (space group Fm-3m) and O₂ molecules.", "Magnetism: no moments survive from a start with parallel spins.", "Band gap (BEEF-vdW): 5.29 eV, indirect, from a point near k = (0.24, 0.24, 0.05) to Γ. At their nearest, the two edges' k-points lie 0.26 Å⁻¹ apart. The least direct gap is 5.30 eV, at Γ. Here k is in the reciprocal axes of the conventional cell."]}, "run_times": {"this_calculation": ["VASP, BEEF-vdW single point, 2 runs (14 atoms): 30 s (4×4×4 k-mesh, spin-polarised, light settings) and 36 s (5×5×5 k-mesh) on 16 vCPUs (AMD EPYC).", "The learned potential PET-OMat, finite-difference Hessian to precondition DFT's relaxation (14 atoms): 14 s on 4 vCPUs (AMD EPYC).", "VASP, BEEF-vdW relaxation (14 atoms, 4×4×4 k-mesh, 3 steps): 75 s on 16 vCPUs (AMD EPYC).", "VASP, BEEF-vdW single point with band energies (14 atoms, 4×4×4 k-mesh, bands at 41 k-points): 83 s on 16 vCPUs (AMD EPYC).", "Together these used 61 vCPU-minutes."]}}